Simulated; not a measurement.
{"formula": "GdCo2B2C", "space_group": "I4/mmm", "property": "optical response and colour of a metal", "method": {"name": "r²SCAN", "program": "dft", "known_error": "In our tests on 21 metals, its reflectance near 633 nm missed the measured one by 4 percentage points in the median, but by 19 to 28 in copper, TiN and AuAl₂, and in an earlier test by 38 in VN."}, "notes": ["The spectrum is that of independent particles, without local fields or spin–orbit coupling. The free electrons' damping isn't calculated, but taken as 0.1 eV. The transitions between bands are smeared by 0.1 eV, and their lifetimes, which would smooth peaks and dips, are left out.", "A reflectance is a flat surface's at normal incidence, and the colour is that of its mirror reflection in daylight. They and ε are means over polarisations. The film is free-standing and has that mean ε, and the sunlight is AM1.5G. The sphere is far smaller than the wavelength, and a value for a range is a mean over photon energy.", "The lowest plasmon is taken as the first energy at which ε₁ rises through zero with an ε₂ under 2, or under 5 if that zero is sharp. The strongest peak of energy loss can lie far higher. Over 8 eV ε₁ often grazes zero, so the plasmon can be many eV wide, and another zero could have counted. Its energy hasn't been tested against measurement.", "The remaining notes are on the crystal's structure and ground state.", "r²SCAN puts the magnetic metals Cr, Fe and Co too low in energy beside many of their compounds, so one that has been made can seem unstable, most of all where that element is among its competing phases.", "r²SCAN can give a metal moments that are too large, or that the real one lacks, and can choose the wrong order."], "caution": "Some of these results are doubtful; see the notes after them.", "structure": {"cell": {"a": 3.534, "c": 10.455}, "sites": [["Gd", "2a", 0, 0, 0], ["Co", "4d", 0, 0.5, 0.25], ["B", "4e", 0, 0, 0.3562], ["C", "2b", 0, 0, 0.5]], "relaxed_in": "r²SCAN", "starting_structure": "a calculated one from the Materials Project"}, "values": {"unscreened_plasma_energy_of_free_electrons_eV": 3.15, "least_unscreened_plasma_energy_over_polarisations_eV": 2.28, "polarisation_of_plasmon_and_onset": "across c", "lowest_plasmon_eV": 18.86, "interband_onset_eV": null, "reflectance_percent": {"450 nm": 57, "550 nm": 57, "633 nm": 57, "650 nm": 56}, "permittivity_at_633_nm": {"ε1": 0.87, "ε2": 26}, "interband_ε2": {"0.5 eV": 30, "0.75 eV": 37, "1 eV": 32, "1.25 eV": 32, "1.5 eV": 29, "2 eV": 25, "3 eV": 9.5, "5 eV": 6.6}, "colour_CIELAB": {"L*": 80, "a*": -1, "b*": 1, "C*": 2}, "sunlight_absorbed_by_an_opaque_piece_percent": 43, "daylight_through_a_10_nm_film_percent": 19, "width_of_hyperbolic_range_eV": 0.0, "absorption_of_a_small_sphere_in_water_um2_per_um3": {"400 to 700 nm": 16, "700 to 1350 nm": 4.7}, "mean_interband_ε2_from_800_to_2500_nm": 32}, "ground_state": {"method": "r²SCAN", "program": "dft", "energy_above_hull_meV_per_atom": 41, "magnetic_order": "antiferromagnetic"}, "notes_on_the_results": {"notes": ["The free electrons' plasma energy is 3.15 eV (3.5 across c and 2.3 along c). The plasmon is given for light polarised across c, where the crystal conducts best. That polarisation's ε₁ first rises through zero at 0.56 eV, but with an ε₂ of 42 that is too damped to count as a plasmon. The lowest zero that is sharp, or has little loss, is the plasmon at 18.86 eV.", "Up to 8 eV, the mean ε₂ of the transitions between bands has a local peak of 38 at 0.7 eV. For light polarised across c, the ε₂ of the transitions between bands is already over 1 at 0.3 eV, the lowest energy that is looked at, so no onset is given. A clear window, in which it stays under 1 just above the plasmon, is looked for only where the plasmon lies under 5 eV.", "At 633 nm, by axis, ε is 2.7 + 22i across c and −2.7 + 34i along c. Depending on the polarisation, it reflects 53% across c and 63% along c, a contrast of 10 points.", "The absorption of a small sphere of it in water has no strong, clear peak between 0.5 and 5 eV, but rises to 57 μm² per μm³ by 5 eV. The sphere's plasmon needs ε₁ near −3.5 and a small ε₂.", "From 3.23 eV to 4.99 eV, ε₁ is negative for one polarisation and positive for another, and that is the widest of several such stretches. But to count as hyperbolic it has to be larger in size than ε₂ in both, and no such range is 0.05 eV wide. Within that stretch it comes nearest at 3.68 eV, where ε is 2.1 + 8.3i across c and −3.8 + 7.0i along c.", "These are the figures of the magnetic order that is given, and can change much with that order. The plasma energy and colour can be far off if the moments are false. Its magnetic order, with its orbitals, has less symmetry than the structure, and so adds to any difference between polarisations. Domains, or warmth, would average that part out. r²SCAN misplaces the f levels of Gd, so the transitions from or to them are unreliable."]}, "run_times": {"this_property": ["r²SCAN single point with independent-particle optics (12 atoms, 726 k-points, 88 empty bands, spin-polarised): 27 min on 16 vCPUs (AMD EPYC)."]}}